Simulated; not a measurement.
{"formula": "K2Cu(CO3)2", "space_group": "Fdd2", "property": "surface energy and band edges", "of": {"face": "(0 1 0)", "termination": "O, with O at 0.11 Å, half a plane of C at 0.67 Å and KO at 1.96 Å beneath it as cut"}, "method": {"name": "r²SCAN on a slab, with HSE06 for the band edges that are marked so", "program": "dft", "known_error": "Magnets with a gap are untested, and on ten faces of other crystals ionisation energies were on average 0.8 eV too low in r²SCAN and 0.4 eV off in HSE06, and up to 1.7 and 1.1 too low."}, "notes": ["The slab was started in the crystal's magnetic order, and no other was tried at the face.", "The band edges are the crystal's own, and leave out the face's states in the gap.", "The moments are sizes, for each element's outermost atoms, however deep those lie. Each is within a sphere whose radius is about 0.4 of its atom's shortest bond, so a change in that bond at the face changes the value by that alone.", "The cut isn't flat, but goes round some atoms.", "The cut breaks 17.3 K–O (2.76 to 2.97 Å) and 5.8 Cu–O (1.93 Å) bonds per nm², for the two new faces together.", "The slab's atoms weren't shaken in DFT, so any distortion that orders the orbitals at the face may have been missed. In our tests with a U on six faces whose ions have a choice of orbitals, shaking lowered two surface energies, by 12 and 23%.", "The slab is bare and stoichiometric. A learned potential (PET-OMat) chose its cut and starting positions, from which r²SCAN relaxed it, with its middle held. A reconstruction may have been missed.", "The remaining notes are on the crystal's structure and ground state.", "r²SCAN can choose the wrong magnetic order, or give one to a crystal that really has none."], "caution": "Some of these results are doubtful; see the notes after them.", "values": {"surface_energy_J_per_m2": 0.4, "ionisation_energy_eV": 6.06, "electron_affinity_eV": 4.45, "ionisation_energy_hse06_eV": 7.45, "electron_affinity_hse06_eV": 3.57, "gap_at_face_eV": 1.27, "filled_surface_states_above_valence_top_eV": 0.34, "tensile_surface_stress_averaged_over_directions_N_per_m": 0.2, "outer_atoms_move_out_from_slab_middle_A": {"O": -0.27}, "moment_within_spheres_of_topmost_atoms_μB": {"Cu": 0.61}, "their_moment_within_spheres_in_the_crystal_μB": {"Cu": 0.66}}, "structure": {"cell": {"a": 11.368, "b": 17.724, "c": 6.112}, "sites": [["K", "16b", 0.0801, 0.2003, 0], ["Cu", "8a", 0, 0, 0.3068], ["C", "16b", 0.0816, 0.1268, 0.5096], ["O", "16b", 0.0617, 0.0892, 0.6798], ["O", "16b", 0.0815, 0.0957, 0.3165], ["O", "16b", 0.1, 0.1997, 0.5151]], "relaxed_in": "r²SCAN", "starting_structure": "a measured one from the Crystallography Open Database", "slab": {"atoms": 66, "thickness_A": 26.6, "surface_cell": {"a": 6.11, "b": 6.45, "gamma": 118.3}}}, "ground_state": {"method": "r²SCAN", "program": "dft", "energy_above_hull_meV_per_atom": 0, "magnetic_order": "ferromagnetic"}, "notes_on_the_results": {"notes": ["Relaxing moves O atoms by up to 3.0 Å, so the values are of a face that has rearranged, and may no longer end as it was cut.", "The remaining notes are on the crystal's structure and ground state.", "Without a U, the gap in r²SCAN of a compound with moments on an open d shell can be several times too narrow."]}, "run_times": {"this_property": ["The learned potential PET-OMat, first guess at the structure, which DFT may not use (22 atoms): 10 s on 4 vCPUs (AMD EPYC).", "The learned potential PET-OMat, screening and relaxations of candidate slabs, 4 runs: from 4.7 min (at most 96 atoms, 1 face) to 16 min (at most 96 atoms, 13 faces) on 16 vCPUs, summing to 33 min.", "r²SCAN relaxation in a fixed cell, 7 runs (spin-polarised, cell with vacuum): from 53 s (44 atoms, 6 k-points, 7 steps) to 8.0 min (132 atoms, 12 k-points, 7 steps) on 16 vCPUs (AMD EPYC), summing to 21 min.", "r²SCAN single point, 16 runs (spin-polarised): from 19 s (44 atoms, 4 k-points, cell with vacuum) to 14 min (132 atoms, 30 k-points, cell with vacuum) on 16 vCPUs, summing to 59 min.", "r²SCAN single point, 3 runs (22 atoms, spin-polarised): from 31 s (48 k-points) to 63 s (60 k-points) on 4 vCPUs (AMD EPYC), summing to 2.3 min.", "r²SCAN single point with band energies, 3 runs (spin-polarised, cell with vacuum): from 1.8 min (66 atoms, 12 k-points, bands at 17 k-points) to 16 min (132 atoms, 30 k-points, bands at 14 k-points) on 16 vCPUs (AMD EPYC), summing to 20 min.", "r²SCAN single point with band energies (22 atoms, 24 k-points, bands at 1 k-point, spin-polarised): 17 s on 4 vCPUs (AMD EPYC).", "HSE06 single point with band energies (22 atoms, 24 k-points, bands at 2 k-points, spin-polarised): 94 s on 16 vCPUs (AMD EPYC).", "HSE06 single point, 3 runs (spin-polarised, cell with vacuum): from 74 s (44 atoms, 4 k-points) to 18 min (88 atoms, 6 k-points) on 16 vCPUs (AMD EPYC), summing to 21 min.", "Together these used 42 vCPU-hours.", "These runs were for 4 cuts of its faces together."]}}